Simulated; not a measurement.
{"conductor": "WC (WC type)", "space_group": "P-6m2 (187)", "shape": "a free-standing wire along [2-1-10]", "atoms_in_the_bare_cut's_repeat": "W16C16", "nominal_diameter_nm_at_r²SCAN's_lattice": 1.21, "series": ["The wires of WC (WC type) along [2-1-10]", "Conductors' bare wires of about 1.25 nm in diameter"], "about": "The ballistic conductance counts the channels that are open along the current, with the atoms at rest. It's the most that this perfect periodic structure could pass, with ideal contacts, and isn't a resistivity: a real line conducts far less once it's longer than a mean free path, and roughness can scatter its surface's states most.", "method": "Plane-wave PAW DFT in VASP, in r²SCAN, PBEsol, RPBE and PBEsol+SOC, at 450 eV, with the datasets C and W_sv, about 11 Å of vacuum and no dipole correction. The structure is r²SCAN's, and in PBEsol and RPBE it's scaled evenly to that method's own bulk volume, without being relaxed again. PBEsol+SOC adds spin–orbit coupling to PBEsol's converged potential from a run with no spin, without further self-consistency. The self-consistent run, which gives the work function, has a Gaussian smearing of 0.06 eV, and k-points that span 60 Å or more. In its fixed potential we took the bands and their slopes at 81 k-points in r²SCAN, on a mesh that is 3 times as fine near the Fermi level. Our own script then continued each level linearly across its cell of that mesh, found the chemical potential at 300 K, and averaged the number of open channels over the electrons' energies. The bulk's values are calculated likewise, along the same direction. The nominal diameter and cross-section are those of a cylinder that holds the conductor's atoms at the bulk's mean volume for an atom. The excess energy is at 0 K, over as much of the bulk crystal as its atoms make. 1 fΩ m² is 10⁻¹⁵ Ω m², and one quantum is 77.5 µS.", "structure_found_by": "Of the round cuts of about this diameter through the crystal, we took the one that breaks the fewest bonds for its girth and keeps near the formula, by a count of bonds and not by DFT. It keeps r²SCAN's bulk lattice along its axis, in the shortest repeat. PBEsol relaxed all its atoms, both as cut and from a shaken start with no symmetry. The shaken one ended no lower, to within 9 meV, so r²SCAN then relaxed the other. Longer repeats and other packings weren't searched, so it needn't be the lowest form, and a real wire might reconstruct or break up. r²SCAN's relaxation has 0.1 eV of smearing, and k-points that span 40 Å or more. With those it also tried a start with parallel moments and one with mixed signs. The cell is 0.029 eV lower with moments, so it was relaxed again with them, and the other methods start from those. Each method's final run also started from larger moments, whose state is taken, with no further relaxation, if it's over 3 meV lower. Another magnetic order may be lower still.", "tests": "Our sums gave free electrons' exact conductance within 1% in one, two and three dimensions, but they can miscount at a node or a small gap, usually upwards, unless the mesh there is very fine. Several metals' bulk conductances are within about 1% of those that a second code, our DFT code, gave by another method, and CoSi's and CuAl2's within 3%. A finer mesh moved most tested bulks' by at most about 1%. In six wires, of Cu, Ru, Mo, NiAl, CoSi and NbAs, a cutoff of 600 eV, 5 Å more vacuum or denser k-points in the self-consistent run moved r²SCAN's conductance by at most 1.3%, its excess energy by 0.2% and its work function by 0.09 eV (2%). Two other settings matter more. ", "lab_check": "The conductance hasn't been checked against measurements. The work functions missed our check, on 24 clean faces of ten elements, in films of 1.5 nm or more, against Derry, Kern and Worth's recommended values (as arXiv:1902.07811 quotes them). On average r²SCAN's were 0.28 eV (5.9%) off, PBEsol's 0.20 eV (4.2%) and RPBE's 0.41 eV (8.7%), mostly too low, where our mark was 5%. Their changes between faces were 38 to 43% off, against a mark of 35%, though about 89% had the right sign.", "doubts": ["Some of these results are doubtful; see the notes after them."], "results": {"r²SCAN": {"ballistic_conductance_along": {"[2-1-10]": {"in_quanta_of_2e2_over_h": 7.29, "per_area_of_the_cross_section_per_fOhm_m2": 0.492, "the_bulk's_per_fOhm_m2": 0.264, "over_the_bulk's": 1.86, "quanta_with_the_chemical_potential_shifted_by_eV": {"-0.2": 7.04, "-0.1": 6.03, "+0.1": 7.29, "+0.2": 6.95}, "percent_in_the_up_spin": 51, "conductivity_over_the_bulk's_if_all_states_had_one_lifetime": 1.49}}, "density_of_states_at_the_chemical_potential_per_eV_and_atom_of_the_conductor": 0.373, "the_bulk's_density_of_states": 0.135, "work_function_eV": 4.73, "excess_energy_eV_per_atom": 0.919, "excess_energy_per_nominal_surface_J_m2": 4.25, "moments_in_the_atoms'_spheres_muB": {"least": -0.02, "most": 0.28, "sum": 0.75}}, "PBEsol": {"lengths_scaled_by": 0.9952, "ballistic_conductance_along": {"[2-1-10]": {"in_quanta_of_2e2_over_h": 8.51, "per_area_of_the_cross_section_per_fOhm_m2": 0.58, "the_bulk's_per_fOhm_m2": 0.303, "over_the_bulk's": 1.91, "quanta_with_the_chemical_potential_shifted_by_eV": {"-0.2": 5.88, "-0.1": 6.73, "+0.1": 8.14, "+0.2": 7.47}, "percent_in_the_up_spin": 48, "conductivity_over_the_bulk's_if_all_states_had_one_lifetime": 1.15}}, "density_of_states_at_the_chemical_potential_per_eV_and_atom_of_the_conductor": 0.531, "the_bulk's_density_of_states": 0.15, "work_function_eV": 4.75, "excess_energy_eV_per_atom": 0.952, "excess_energy_per_nominal_surface_J_m2": 4.45, "moments_in_the_atoms'_spheres_muB": {"least": 0.0, "most": 0.06, "sum": 0.17}}, "RPBE": {"lengths_scaled_by": 1.0065, "ballistic_conductance_along": {"[2-1-10]": {"in_quanta_of_2e2_over_h": 7.45, "per_area_of_the_cross_section_per_fOhm_m2": 0.497, "the_bulk's_per_fOhm_m2": 0.275, "over_the_bulk's": 1.81, "quanta_with_the_chemical_potential_shifted_by_eV": {"-0.2": 6.16, "-0.1": 6.66, "+0.1": 8.02, "+0.2": 7.21}, "percent_in_the_up_spin": 48, "conductivity_over_the_bulk's_if_all_states_had_one_lifetime": 1.18}}, "density_of_states_at_the_chemical_potential_per_eV_and_atom_of_the_conductor": 0.452, "the_bulk's_density_of_states": 0.151, "work_function_eV": 4.55, "excess_energy_eV_per_atom": 0.817, "excess_energy_per_nominal_surface_J_m2": 3.73, "moments_in_the_atoms'_spheres_muB": {"least": 0.0, "most": 0.17, "sum": 0.44}}, "PBEsol+SOC": {"lengths_scaled_by": 0.9952, "ballistic_conductance_along": {"[2-1-10]": {"in_quanta_of_2e2_over_h": 6.83, "per_area_of_the_cross_section_per_fOhm_m2": 0.466, "the_bulk's_per_fOhm_m2": 0.298, "over_the_bulk's": 1.56, "quanta_with_the_chemical_potential_shifted_by_eV": {"-0.2": 6.24, "-0.1": 6.32, "+0.1": 7.66, "+0.2": 7.54}, "conductivity_over_the_bulk's_if_all_states_had_one_lifetime": 1.08}}, "density_of_states_at_the_chemical_potential_per_eV_and_atom_of_the_conductor": 0.456, "the_bulk's_density_of_states": 0.156}}, "agreement_on_the_conductance_per_area": {"[2-1-10]": {"range_across_methods_as_percent_of_their_mean": 22, "it_is": "above the bulk's in every method"}}, "inside_the_wire": {"about": "In r²SCAN. The shares of the conductance along [2-1-10] weigh each state by its projections on the atoms' spheres, which favour d orbitals.", "a_bond_joins_atoms_of_the_ideal_cut_within_A": 2.64, "percent_of_the_bulk's_bonds_lost": 18, "mean_change_in_a_bond's_length_percent": -2.1, "widest_distance_across_between_nuclei_A": 11.1, "percent_of_atoms_that_lost_a_bond": 53, "percent_of_the_conductance_on_those": 77}, "structure_in_r²SCAN": {"repeat_A": [[2.9164, 0.0, 0.0]], "currents'_directions": {"[2-1-10]": [1.0, 0.0, 0.0]}, "atoms_A": [["C", 1.458, 5.872, 10.675], ["W", 0.0, 4.43, 9.875], ["W", 0.0, 7.29, 9.86], ["C", 0.0, 5.866, 8.199], ["C", 1.458, 3.008, 10.693], ["W", 1.458, 4.458, 12.336], ["W", 1.458, 4.456, 7.364], ["W", 1.458, 7.283, 12.33], ["W", 1.458, 7.262, 7.368], ["C", 0.0, 3.071, 8.22], ["C", 1.458, 8.719, 10.687], ["C", 0.0, 5.875, 13.172], ["C", 0.0, 8.726, 8.175], ["W", 0.0, 1.542, 9.803], ["C", 1.458, 5.866, 5.678], ["C", 0.0, 3.061, 13.211], ["W", 0.0, 10.147, 9.817], ["C", 0.0, 8.696, 13.178], ["W", 1.458, 1.699, 12.41], ["W", 1.458, 1.664, 7.279], ["C", 1.458, 3.096, 5.689], ["W", 1.458, 10.057, 12.346], ["W", 1.458, 9.992, 7.25], ["W", 0.0, 4.531, 14.782], ["W", 0.0, 4.411, 4.973], ["C", 1.458, 8.613, 5.719], ["W", 0.0, 7.241, 14.769], ["W", 0.0, 7.307, 4.959], ["C", 1.458, 0.499, 10.9], ["C", 0.0, 0.51, 7.95], ["C", 1.458, 5.887, 15.428], ["C", 1.458, 11.266, 10.832]], "their_moments_muB": [0.0, 0.0, 0.0, 0.0, 0.0, 0.03, 0.0, 0.02, 0.0, 0.0, 0.0, 0.0, 0.0, 0.02, 0.0, 0.02, 0.02, 0.01, 0.27, -0.02, 0.0, 0.17, 0.08, 0.01, 0.01, -0.01, 0.03, 0.14, 0.0, 0.01, 0.01, -0.01]}, "notes_on_the_results": {"doubts": ["It has moments in r²SCAN, unlike the bulk in these runs. r²SCAN tends to overestimate a metal's moments, so they may be too large or spurious.", "The methods differ by over half on the largest moment, which is part of their spread.", "Its moments gain only 29 meV, on few k-points, and weren't checked on denser ones, which removed some such gains in other wires.", "PBEsol's state has some spin, which PBEsol+SOC leaves out, so their difference needn't have the size, or even the sign, of spin–orbit coupling's own effect."]}, "run_times": ["r²SCAN relaxation of a bulk crystal, in VASP, 2 runs (2 atoms): 16 to 41 s each on 16 vCPUs (AMD EPYC, Intel Xeon).", "r²SCAN bands of a bulk crystal, in VASP (2 atoms): 1,062 s on 16 vCPUs (AMD EPYC).", "PBEsol relaxation of a bulk crystal, in VASP, 2 runs (2 atoms): 11 to 50 s each on 16 vCPUs (AMD EPYC, Intel Xeon).", "PBEsol bands of a bulk crystal, in VASP (2 atoms): 257 s on 16 vCPUs (AMD EPYC).", "RPBE relaxation of a bulk crystal, in VASP, 2 runs (2 atoms): 10 to 38 s each on 16 vCPUs (AMD EPYC, Intel Xeon).", "RPBE bands of a bulk crystal, in VASP (2 atoms): 310 s on 16 vCPUs (AMD EPYC).", "PBEsol bands with spin–orbit coupling of a bulk crystal, in VASP (2 atoms): 1,563 s on 16 vCPUs (AMD EPYC).", "PBEsol relaxation of a wire, in VASP, 2 runs (32 atoms): 959 to 1,113 s each on 32 vCPUs (AMD EPYC).", "r²SCAN relaxation of a wire, in VASP, 2 runs (32 atoms): 972 to 1,171 s each on 32 vCPUs (AMD EPYC).", "r²SCAN single point of a wire, in VASP, 3 runs (32 atoms): 1,058 to 2,086 s each on 32 vCPUs (Intel Xeon).", "r²SCAN bands of a wire, in VASP (32 atoms): 6,574 s on 32 vCPUs (AMD EPYC).", "r²SCAN single point of a bulk crystal, in VASP (2 atoms): 106 s on 16 vCPUs (AMD EPYC).", "PBEsol bands of a wire, in VASP (32 atoms): 3,816 s on 32 vCPUs (AMD EPYC).", "PBEsol single point of a wire, in VASP (32 atoms): 791 s on 32 vCPUs (Intel Xeon).", "PBEsol single point of a bulk crystal, in VASP (2 atoms): 32 s on 16 vCPUs (AMD EPYC).", "RPBE bands of a wire, in VASP (32 atoms): 5,180 s on 32 vCPUs (Intel Xeon).", "RPBE single point of a wire, in VASP (32 atoms): 800 s on 32 vCPUs (AMD EPYC).", "RPBE single point of a bulk crystal, in VASP (2 atoms): 48 s on 16 vCPUs (AMD EPYC).", "PBEsol bands with spin–orbit coupling of a wire, in VASP (32 atoms): 5,229 s on 32 vCPUs (Intel Xeon)."]}